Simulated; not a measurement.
{"formula": "Ce2ZrS5", "space_group": "Pnma", "property": "orbital make-up of the electronic states", "method": {"name": "r²SCAN, with Löwdin's projections of the states", "program": "our DFT code", "known_error": "In our tests on 61 crystals, our DFT code and VASP agreed within 0.05 eV on a centre and 1 point on a share nine times in ten, but another choice of orbitals often changes a share by 10 to 60% of itself, and typically moves a centre by 0.1 eV, or by 0.3 for an early metal's d and 0.7 for a metal's p."}, "notes": ["Our DFT code projects the states on free atoms' orbitals, made orthogonal by Löwdin's method, and our own script averages over energy, so counts and shares are approximate.", "A shell's centre is the mean energy of the middle 80% of its filled states, over all its element's atoms, and its marks are the means around their 10% and 90% points. Its count includes its share of the bonds, so a formally empty shell has one too.", "The shares of the highest filled and the lowest empty state are means over any states that are degenerate with them. Those within 0.3 eV can differ, since a flatter band nearby can outweigh that state.", "The rest of the states lies in shells that aren't named, such as most elements' outer s, or in no orbital, as between the atoms. Most metals' empty p shells aren't projected on, so their neighbours' counts and shares take in part of that weight.", "The d shell of Ce is wide enough to take in part of the neighbours' states, so its weight in the filled states can be too high.", "These states are calculated without spin–orbit coupling, which would split Ce 4f.", "The remaining notes are on the crystal's structure and ground state.", "r²SCAN leaves the 4f electron of trivalent Ce at the Fermi level, which can make an insulator a metal. A partly filled 4f shell has several states in r²SCAN, and a calculation can end in one that is up to 0.1 eV per atom above the lowest.", "Beside the open 4f shell of trivalent Ce, Eu or Yb, the gap in r²SCAN usually opens at the 4f levels, and was 4 to 8 times too narrow in our tests on five oxides.", "r²SCAN can choose the wrong magnetic order, or give one to a crystal that really has none."], "caution": "The crystal's structure or ground state is in some doubt; see the notes after the results.", "structure": {"cell": {"a": 11.577, "b": 8.107, "c": 7.412}, "sites": [["Ce", "8d", 0.1741, 0, 0.046], ["Zr", "4c", 0.0084, 0.25, 0.5738], ["S", "4c", 0.0037, 0.25, 0.944], ["S", "4c", 0.1882, 0.25, 0.3517], ["S", "4c", 0.2924, 0.25, 0.8306], ["S", "8d", 0.0802, 0.5348, 0.6714]], "relaxed_in": "r²SCAN", "starting_structure": "a calculated one from the Materials Project"}, "values": {"filled_shells": {"Ce 5d": {"electrons_per_atom": 1.8, "centre_eV": null, "lower_mark_eV": null, "upper_mark_eV": -2.3}, "Ce 4f": {"electrons_per_atom": 1.2, "centre_eV": -0.41, "lower_mark_eV": -2.7, "upper_mark_eV": -0.1}, "Zr 4d": {"electrons_per_atom": 2.5, "centre_eV": null, "lower_mark_eV": null, "upper_mark_eV": -2.1}, "S 3p": {"electrons_per_atom": 4.6, "centre_eV": -3.38, "lower_mark_eV": -5.1, "upper_mark_eV": -1.8}}, "shares_within_0.3_eV_of_the_valence_band_top_percent": {"Ce 4f": 96, "S 3p": 2, "Ce 5d": 1, "Zr 4d": 1}, "shares_within_0.3_eV_of_the_conduction_band_bottom_percent": {"Ce 4f": 57, "Ce 5d": 25, "Zr 4d": 10, "S 3p": 3, "the rest": 4}, "shares_of_the_highest_filled_state_percent": {"Ce 4f": 94, "S 3p": 5}, "shares_of_the_lowest_empty_state_percent": {"Ce 5d": 51, "Ce 4f": 28, "S 3p": 7, "Zr 4d": 7, "the rest": 7}, "other_spins_edge_below_the_valence_band_top_eV": 0.88, "other_spins_edge_above_the_conduction_band_bottom_eV": 0.22, "top_and_bottom_have_opposite_spins": false}, "ground_state": {"method": "r²SCAN", "program": "our DFT code", "energy_above_hull_meV_per_atom": 0, "magnetic_order": "ferromagnetic", "kind_of_order_is_decided_in_this_method": false}, "notes_on_the_results": {"notes": ["Part of Ce 5d lies far down, among the s bands, which pull its lower mark down to −13.0 eV, and can pull its centre too, which comes out at −4.76 eV, so neither is given as a value.", "Part of Zr 4d lies far down, among the s bands, which pull its lower mark down to −10.5 eV, and can pull its centre too, which comes out at −4.17 eV, so neither is given as a value.", "Energies are from the valence-band top, and states are counted down to −12 eV, or −17 for Ce 5d, Zr 4d and S 3p. A shell may have gaps between its marks, so its centre is a mean and needn't be a level. Weight in a distant band can pull a mark far out, and the centre too.", "The remaining notes are on the crystal's structure and ground state.", "The magnetic order is undecided, since the lowest states are too close to rank with confidence."]}, "run_times": {"this_property": ["Our DFT code, r²SCAN single point with density of states (32 atoms, 48 k-points, 280-point k-mesh for the density of states, spin-polarised): 17 min on 16 vCPUs (AMD EPYC)."]}}